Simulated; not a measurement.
{"material": "GeNb3S6", "space_group": "P6_3/mcm (193)", "method": "Plane-wave PAW DFT in our DFT code, on a perfect, fully ordered crystal, which may really be disordered, or stable only at another pressure or temperature. The main method, r²SCAN, relaxed it at 0 K within its space group, and searched its primitive cell for a lower electronic or magnetic state. Its Fermi surface is in r²SCAN, PBEsol, LAK (the meta-GGA of Lebeda, Aschebrock and Kümmel), HSE06 and r²SCAN with spin–orbit coupling, all from that structure and any moments, with no further search. Spin–orbit coupling is left out unless it's named. The interpolated bands were cut into sheets at a row of energies, for a thermal mean at 295 K, and Chambers's formula was summed over the electrons' semiclassical orbits on them, without magnetic breakdown. Except in any section on phonons, the scattering isn't calculated. Every state is assumed to have either the same mean free path λ or the same relaxation time, whose size then cancels from the weak-field Hall coefficient. The Hall tensors for assumed scattering in r²SCAN, PBEsol, LAK, HSE06 and r²SCAN with spin–orbit coupling, at 295 and 0 K, and any bands' parts of them, come instead from further runs, in which our own code summed the weak-field limit of Chambers's formula over the sheets' triangles, with no orbits. Those sheets were cut at the usual accuracy.", "definitions": "The Hall tensor R is that of E = (R B) × J, and is negative for electrons. Its mean is a third of its trace. The Hall density is 1/|eR|, from that mean, and counts the carriers only for a single round pocket. ρλ is the resistivity times an equal path, and its mean is that of the mean conductivity. The Hall mobility is the size of the mean R over the mean resistivity, so in an anisotropic metal it mixes directions. It's left out where the anisotropy is extreme, or puts it above the mobility for every choice of axes. The ballistic conductance is per area of the named plane. x lies along a, y in the plane of a and b, and z at right angles to both.", "tests": "Our tests, as shares of a Hall tensor's largest component (or of 0.5e-10 m³/C, if that is more), for assumed scattering: in the main method, finer meshes and sheets moved about 4,000 metals' tensors at 0 K by a median 0.3%, about one in 100 by over 10%, and the worst by 56%. Our own sum over the triangles stands in for the orbits where the usual sheets failed, where ρλ differs over tenfold between directions, or where the tensors at 0 and 295 K lie very far apart. In PBEsol, VASP with BoltzTraP2 repeated 131 cells of up to 8 atoms within a median 2.5% for equal paths and 5% for equal times, though a tenth were over about 20% off, and the worst 73%. The finer settings moved the mean transverse magnetoresistance at 100 T nm by a median 0.3% of itself and up to 20%, where it's over 0.001%. HSE06's k-mesh is twice as coarse as the others', and neither it nor the phonons' meshes were tested.", "lab_check": "Our Hall coefficients missed their lab check, which was fixed beforehand for equal paths. In 15 nonmagnetic compounds at room temperature, two of them silicides and none an aluminide, the main method's differed from the measured ones by a median 59%, with one sign wrong, and 5 of 14 elements' signs were wrong too. For equal times the compounds' differed by 57%, with no sign wrong. With the phonons' own scattering they differed by 39%, with no sign wrong, in the 14 that gave a value. Most of the measurements are of films or were read off figures, and three doubtful ones were left out. Other studies of three of our worst misses, which we looked for only afterwards, differ from those used by up to tenfold and lie nearer to ours, so these figures may overstate our errors up to twofold.", "series": ["Crystals in P6_3/mcm with 2+4 Nb, 12 S and 2 X in the primitive cell: Hall coefficients"], "doubts": ["Some of these results are doubtful; see the notes after them."], "with_the_phonons'_scattering": "Its phonons weren't calculated, so its stability is unchecked too.", "Hall_coefficient_at_295_K_for_assumed_scattering_1e-10_m3_C": {"r²SCAN": {"equal_mean_free_paths": {"field along a": 10.6, "field along c": 14.7, "mean": 12.0}, "equal_relaxation_times": {"field along a": 7.25, "field along c": 13.0, "mean": 9.18}}, "PBEsol": {"equal_mean_free_paths": {"field along a": 11.3, "field along c": 14.5, "mean": 12.3}, "equal_relaxation_times": {"field along a": 8.08, "field along c": 13.1, "mean": 9.74}}, "LAK": {"equal_mean_free_paths": {"field along a": 10.9, "field along c": 14.9, "mean": 12.2}, "equal_relaxation_times": {"field along a": 6.94, "field along c": 13.0, "mean": 8.98}}, "HSE06": {"equal_mean_free_paths": {"field along a": 9.51, "field along c": 14.7, "mean": 11.2}, "equal_relaxation_times": {"field along a": 6.83, "field along c": 13.1, "mean": 8.92}}, "r²SCAN with spin–orbit coupling": {"equal_mean_free_paths": {"field along a": 11.3, "field along c": 14.8, "mean": 12.4}, "equal_relaxation_times": {"field along a": 7.71, "field along c": 13.0, "mean": 9.46}}}, "its_mean_for_equal_paths": {"sign": "All 5 methods with a value have it positive, though they share that assumption.", "range_across_methods_1e-10_m3_C": 1.2, "as_percent_of_their_mean_size": 10.0}, "from_that_mean": {"r²SCAN": {"sign": "as of holes", "Hall_density_1e22_per_cm3": 0.522, "Hall_density_per_atom": 0.103, "Hall_mobility_for_each_nm_of_path_cm2_V_s": 3.42}, "PBEsol": {"sign": "as of holes", "Hall_density_1e22_per_cm3": 0.506, "Hall_density_per_atom": 0.1, "Hall_mobility_for_each_nm_of_path_cm2_V_s": 3.56}, "LAK": {"sign": "as of holes", "Hall_density_1e22_per_cm3": 0.511, "Hall_density_per_atom": 0.101, "Hall_mobility_for_each_nm_of_path_cm2_V_s": 3.47}, "HSE06": {"sign": "as of holes", "Hall_density_1e22_per_cm3": 0.555, "Hall_density_per_atom": 0.11, "Hall_mobility_for_each_nm_of_path_cm2_V_s": 3.19}, "r²SCAN with spin–orbit coupling": {"sign": "as of holes", "Hall_density_1e22_per_cm3": 0.502, "Hall_density_per_atom": 0.0995, "Hall_mobility_for_each_nm_of_path_cm2_V_s": 3.52}}, "by_band_in_r²SCAN_for_equal_paths": {"about": "The bands near the Fermi level, upwards in energy, but for those with next to no part. Two that a screw axis sticks together on a face of the zone count as one.", "bands": [{"percent_of_the_conductivity": 0.2, "part_of_the_mean_Hall_coefficient_1e-10_m3_C": 0.98}, {"percent_of_the_conductivity": 19.7, "part_of_the_mean_Hall_coefficient_1e-10_m3_C": 5.41}, {"percent_of_the_conductivity": 27.7, "part_of_the_mean_Hall_coefficient_1e-10_m3_C": 3.06}, {"percent_of_the_conductivity": 52.3, "part_of_the_mean_Hall_coefficient_1e-10_m3_C": 2.51}]}, "magnetoresistance": {"about": "The rise of the resistivity in a field, in % and to no finer than 0.001, for equal paths. It depends only on the field times the path. A mean is over fields and currents along x, y and z. These values have no lab check.", "transverse_mean": {"r²SCAN": {"100 T nm": 1.9, "1000 T nm": 48.0}, "PBEsol": {"100 T nm": 2.0, "1000 T nm": 53.0}, "LAK": {"100 T nm": 1.9, "1000 T nm": 48.0}, "HSE06": {"100 T nm": 1.9, "1000 T nm": 46.0}, "r²SCAN with spin–orbit coupling": {"100 T nm": 2.9, "1000 T nm": 71.0}}, "longitudinal_mean": {"r²SCAN": {"100 T nm": 0.19, "1000 T nm": 1.2}, "PBEsol": {"100 T nm": 0.2, "1000 T nm": 1.2}, "LAK": {"100 T nm": 0.17, "1000 T nm": 1.0}, "HSE06": {"100 T nm": 0.13, "1000 T nm": 0.82}, "r²SCAN with spin–orbit coupling": {"100 T nm": 0.059, "1000 T nm": 0.54}}, "in_r²SCAN_at_100_T_nm": {"field along x": {"current along x": 0.02, "current along y": 0.025, "current along z": 5.6}, "field along y": {"current along x": 0.025, "current along y": 0.02, "current along z": 5.7}, "field along z": {"current along x": 0.1, "current along y": 0.1, "current along z": 0.54}}}, "Fermi_surface": {"r²SCAN": {"rho_lambda_1e-16_ohm_m2": {"along a": 24.3, "along c": 300.0, "mean": 35.0}, "mean_speed_1e5_m_s": 3.86, "ballistic_conductance_1e15_S_m2": {"(0001)": 0.0675, "(10-10)": 0.267, "(11-20)": 0.267, "(10-11)": 0.252}}, "PBEsol": {"rho_lambda_1e-16_ohm_m2": {"along a": 24.1, "along c": 261.0, "mean": 34.6}, "mean_speed_1e5_m_s": 3.72, "ballistic_conductance_1e15_S_m2": {"(0001)": 0.0715, "(10-10)": 0.269, "(11-20)": 0.269, "(10-11)": 0.254}}, "LAK": {"rho_lambda_1e-16_ohm_m2": {"along a": 24.4, "along c": 320.0, "mean": 35.2}, "mean_speed_1e5_m_s": 3.86, "ballistic_conductance_1e15_S_m2": {"(0001)": 0.0655, "(10-10)": 0.266, "(11-20)": 0.266, "(10-11)": 0.25}}, "HSE06": {"rho_lambda_1e-16_ohm_m2": {"along a": 24.2, "along c": 391.0, "mean": 35.2}, "mean_speed_1e5_m_s": 4.59, "ballistic_conductance_1e15_S_m2": {"(0001)": 0.0601, "(10-10)": 0.266, "(11-20)": 0.267, "(10-11)": 0.25}}, "r²SCAN with spin–orbit coupling": {"rho_lambda_1e-16_ohm_m2": {"along a": 24.3, "along c": 385.0, "mean": 35.3}, "mean_speed_1e5_m_s": 3.83, "ballistic_conductance_1e15_S_m2": {"(0001)": 0.0564, "(10-10)": 0.266, "(11-20)": 0.266, "(10-11)": 0.25}}}, "at_0_K": {"Hall_coefficient_1e-10_m3_C": {"r²SCAN": {"equal_mean_free_paths": {"field along a": 9.16, "field along c": 14.5, "mean": 10.9}, "equal_relaxation_times": {"field along a": 6.83, "field along c": 13.0, "mean": 8.89}}}, "largest_change_of_a_component_with_finer_meshes_and_sheets_in_r²SCAN": {"equal_mean_free_paths": {"1e-10_m3_C": 0.036, "percent_of_the_largest_component": 0.2}, "equal_relaxation_times": {"1e-10_m3_C": 0.02, "percent_of_the_largest_component": 0.2}}}, "copper_calculated_likewise": {"Hall_coefficient_at_295_K_1e-10_m3_C": {"with_the_phonons'_scattering": {"r²SCAN": -0.399, "PBEsol": -0.389, "RPBE": -0.477}, "equal_mean_free_paths": {"r²SCAN": -0.357, "PBEsol": -0.358, "LAK": -0.35, "HSE06": -0.375}, "equal_relaxation_times": {"r²SCAN": -0.452, "PBEsol": -0.453, "LAK": -0.444, "HSE06": -0.472}}, "transverse_magnetoresistance_at_100_T_nm_percent": {"r²SCAN": 0.027, "PBEsol": 0.027, "LAK": 0.027, "HSE06": 0.028}}, "structure_in_r²SCAN": {"conventional_cell": {"lengths_A": [5.8096, 5.8096, 13.5595], "angles_deg": [90.0, 90.0, 120.0]}, "primitive_vectors_A": [[5.8096, 0.0, 0.0], [-2.9048, 5.0313, 0.0], [0.0, 0.0, 13.5595]], "fractional_sites": [["Ge", 0.0, 0.0, 0.0], ["Ge", 0.0, 0.0, 0.5], ["Nb", 0.0, 0.0, 0.25], ["Nb", 0.0, 0.0, 0.75], ["Nb", 0.3333, 0.6667, 0.25], ["Nb", 0.6667, 0.3333, 0.75], ["Nb", 0.6667, 0.3333, 0.25], ["Nb", 0.3333, 0.6667, 0.75], ["S", 0.3339, 0.0, 0.135], ["S", 0.0, 0.3339, 0.135], ["S", 0.6661, 0.6661, 0.135], ["S", 0.6661, 0.0, 0.635], ["S", 0.0, 0.6661, 0.635], ["S", 0.3339, 0.3339, 0.635], ["S", 0.0, 0.3339, 0.365], ["S", 0.3339, 0.0, 0.365], ["S", 0.6661, 0.6661, 0.365], ["S", 0.0, 0.6661, 0.865], ["S", 0.6661, 0.0, 0.865], ["S", 0.3339, 0.3339, 0.865]]}, "notes_on_the_results": {"doubts": ["In HSE06 the program warned of a possible lower state, with a gap or unpaired spins, though true metals can get that warning too. None was searched for.", "In r²SCAN its ρλ differs 12-fold between directions, so a polycrystal's Hall coefficient can lie far from this mean."]}, "run_times": ["r²SCAN relaxation of the crystal, with a search for lower electronic states, in our DFT code (20 atoms): 250 s on 32 vCPUs (Intel Xeon).", "r²SCAN Fermi sheets at 295 K, with their orbits in a magnetic field, in our DFT code (20 atoms): 46 s on 16 vCPUs (AMD EPYC).", "r²SCAN Fermi sheets at 0 K, with their orbits in a magnetic field, in our DFT code, 2 runs (20 atoms): 33 to 92 s each on 16 vCPUs (Intel Xeon).", "PBEsol Fermi sheets at 295 K, with their orbits in a magnetic field, in our DFT code (20 atoms): 57 s on 16 vCPUs (AMD EPYC).", "LAK Fermi sheets at 295 K, with their orbits in a magnetic field, in our DFT code (20 atoms): 69 s on 16 vCPUs (Intel Xeon).", "HSE06 Fermi sheets at 295 K, with their orbits in a magnetic field, in our DFT code (20 atoms): 193 s on 16 vCPUs (Intel Xeon).", "r²SCAN with spin–orbit coupling Fermi sheets at 295 K, with their orbits in a magnetic field, in our DFT code (20 atoms): 271 s on 16 vCPUs (Intel Xeon).", "r²SCAN Fermi sheets at 295 K, for the sum over their triangles, in our DFT code (20 atoms): 122 s on 16 vCPUs (AMD EPYC).", "PBEsol Fermi sheets at 295 K, for the sum over their triangles, in our DFT code (20 atoms): 102 s on 16 vCPUs (AMD EPYC).", "LAK Fermi sheets at 295 K, for the sum over their triangles, in our DFT code (20 atoms): 79 s on 16 vCPUs (AMD EPYC).", "HSE06 Fermi sheets at 295 K, for the sum over their triangles, in our DFT code (20 atoms): 160 s on 16 vCPUs (AMD EPYC).", "r²SCAN with spin–orbit coupling Fermi sheets at 295 K, for the sum over their triangles, in our DFT code (20 atoms): 183 s on 16 vCPUs (AMD EPYC).", "r²SCAN Fermi sheets at 0 K, for the sum over their triangles, in our DFT code (20 atoms): 36 s on 16 vCPUs (AMD EPYC)."]}